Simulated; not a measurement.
{"formula": "WCr2Rh9", "space_group": "R3m", "property": "orbital make-up of the electronic states", "method": {"name": "r²SCAN, with Löwdin's projections of the states", "program": "our DFT code", "known_error": "In our tests on 61 crystals, our DFT code and VASP agreed within 0.05 eV on a centre and 1 point on a share nine times in ten, but another choice of orbitals often changes a share by 10 to 60% of itself, and typically moves a centre by 0.1 eV, or by 0.3 for an early metal's d and 0.7 for a metal's p."}, "notes": ["Our DFT code projects the states on free atoms' orbitals, made orthogonal by Löwdin's method, and our own script averages over energy, so counts and shares are approximate.", "A shell's centre is the mean energy of the middle 80% of its filled states, over all its element's atoms, and its marks are the means around their 10% and 90% points. Its count includes its share of the bonds, so a formally empty shell has one too.", "Energies are from the Fermi level, and states are counted down to −12 eV, or −17 for W 5d and Cr 3d. A shell may have gaps between its marks, so its centre is a mean and needn't be a level. Weight in a distant band can pull a mark far out, and the centre too.", "Densities of states are of both spins, and are converged to about 5%, except beside narrow peaks and in dips. Those at the Fermi level are averaged over about 0.1 eV, so beside a steep edge they take in its tail.", "The rest of the states lies in shells that aren't named, such as most elements' outer s, or in no orbital, as between the atoms. Most metals' empty p shells aren't projected on, so their neighbours' counts and shares take in part of that weight.", "These states are calculated without spin–orbit coupling, which would split W 5d.", "The remaining notes are on the crystal's structure and ground state.", "r²SCAN puts the magnetic metals Cr, Fe and Co too low in energy beside many of their compounds, so one that has been made can seem unstable, most of all where that element is among its competing phases.", "r²SCAN can give a metal moments that are too large, or that the real one lacks, and can choose the wrong order."], "values": {"filled_shells": {"W 5d": {"electrons_per_atom": 4.7, "centre_eV": -3.53, "lower_mark_eV": -5.8, "upper_mark_eV": -0.8}, "Cr 3d": {"electrons_per_atom": 4.9, "centre_eV": -2.24, "lower_mark_eV": -4.9, "upper_mark_eV": -0.5}, "Rh 4d": {"electrons_per_atom": 8.2, "centre_eV": -3.16, "lower_mark_eV": -5.4, "upper_mark_eV": -0.9}}, "states_at_the_fermi_level_per_eV_per_atom": 0.87, "mean_states_per_eV_per_atom_in_ranges_from_the_fermi_level": {"−1.5 to 0 eV": 1.12, "−0.3 to 0 eV": 0.94, "0 to 0.3 eV": 0.91, "0 to 1.5 eV": 0.84}, "shares_at_the_fermi_level_percent": {"Rh 4d": 67, "Cr 3d": 21, "W 5d": 5, "the rest": 7}, "states_at_the_fermi_level_per_eV_per_atom_of_its_element": {"W 5d": 0.47, "Cr 3d": 1.09, "Rh 4d": 0.78}}, "structure": {"cell": {"a": 5.402, "c": 19.582}, "sites": [["W", "3a", 0, 0, 0], ["Cr", "3a", 0, 0, 0.2197], ["Cr", "3a", 0, 0, 0.44], ["Rh", "9b", 0.1672, 0.8328, 0.5545], ["Rh", "9b", 0.1652, 0.8348, 0.331], ["Rh", "9b", 0.1659, 0.8341, 0.7761]], "relaxed_in": "r²SCAN", "starting_structure": "a calculated one, made by putting other elements into a structure from the Materials Project or the Crystallography Open Database and relaxing it with the learned potential PET-OMat"}, "ground_state": {"method": "r²SCAN", "program": "our DFT code", "energy_above_hull_meV_per_atom": 20, "magnetic_order": "ferrimagnetic"}, "notes_on_the_results": {"notes": ["Within 1.5 eV of the Fermi level the density of states, per eV and atom and averaged over about 0.1 eV, is highest (1.38) at −1.10 eV. Within 1.5 eV of the Fermi level it is lowest (0.50) at +1.35 eV."]}, "run_times": {"this_property": ["Our DFT code, r²SCAN single point with density of states (12 atoms, 8×8×8 k-mesh, 15×15×15 k-mesh for the density of states, spin-polarised): 2.5 min on 16 vCPUs (AMD EPYC)."]}}